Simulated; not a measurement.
{"formula": "Ba2IrPtAl4", "space_group": "Amm2", "property": "plasma frequency and Fermi velocity", "method": {"name": "r²SCAN", "program": "The DFT code and BoltzTraP2 26.3.1", "known_error": "In our tests on 28 metals, its plasma frequencies missed the measured ones by 13% in the median and were mostly too high, most of all in the magnets Fe and FeSn, at 1.7 and 2.6 times the measured."}, "notes": ["BoltzTraP2 interpolated the bands from 1225 irreducible k-points. The sums over the Fermi surface are at 300 K, without spin–orbit coupling. The plasma frequency is Drude's, unscreened. All electrons are taken to have one mean free path λ, which isn't calculated. Correlations that make electrons heavier are left out."], "structure": {"cell": {"a": 7.35, "b": 4.277, "c": 12.36}, "sites": [["Ba", "2a", 0, 0, 0], ["Ba", "2b", 0.5, 0, 0.0841], ["Ir", "2a", 0, 0, 0.2597], ["Pt", "2b", 0.5, 0, 0.8204], ["Al", "4c", 0.1831, 0, 0.7352], ["Al", "4c", 0.3109, 0, 0.3484]], "relaxed_in": "r²SCAN", "starting_structure": "a calculated one from the Open Quantum Materials Database"}, "values": {"plasma_frequency_eV": 3.53, "rms_fermi_velocity_1e5_m_per_s": 4.56, "resistivity_times_mean_free_path_1e-16_ohm_m2": 19.8, "lowest_plasma_frequency_eV": 2.26, "highest_plasma_frequency_eV": 4.31, "resistivity_times_mean_free_path_along_best_axis_1e-16_ohm_m2": 13.1, "resistivity_times_mean_free_path_along_worst_axis_1e-16_ohm_m2": 35.8}, "ground_state": {"method": "r²SCAN", "program": "dft", "energy_above_hull_meV_per_atom": 0, "magnetic_order": "none"}, "notes_on_the_results": {"notes": ["The plasma frequency is 4.31 eV along b, 3.69 along a and 2.26 along c, with a root mean square of 3.53. On their own k-mesh, these sums have 0.56 states per eV and atom at the Fermi level.", "The resistivity times λ is 13.1 × 10⁻¹⁶ Ω m² along b, 21.1 along a and 35.8 along c, with a harmonic mean of 19.8."]}, "run_times": {"this_property": ["r²SCAN single point with band energies (8 atoms, 240 k-points, bands at 83 k-points): 29 s on 4 vCPUs (AMD EPYC).", "r²SCAN single point with band energies, 6 runs (8 atoms, 240 k-points): from 15 s (bands at 192 k-points) to 37 s (bands at 1,225 k-points) on 16 vCPUs (AMD EPYC), summing to 2.1 min.", "BoltzTraP2, band interpolation and Boltzmann transport, 4 runs (8 atoms, 5 bands): from 3 s (192 irreducible k-points) to 11 s (1,225 irreducible k-points) on 4 vCPUs (AMD EPYC), summing to 24 s.", "Together these used 38 vCPU-minutes."]}}